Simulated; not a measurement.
{"formula": "VCo5Al4", "space_group": "P4/mmm", "property": "orbital make-up of the electronic states", "method": {"name": "r²SCAN, with Löwdin's projections of the states", "program": "our DFT code", "known_error": "In our tests on 61 crystals, our DFT code and VASP agreed within 0.05 eV on a centre and 1 point on a share nine times in ten, but another choice of orbitals often changes a share by 10 to 60% of itself, and typically moves a centre by 0.1 eV, or by 0.3 for an early metal's d and 0.7 for a metal's p."}, "notes": ["Our DFT code projects the states on free atoms' orbitals, made orthogonal by Löwdin's method, and our own script averages over energy, so counts and shares are approximate.", "A shell's centre is the mean energy of the middle 80% of its filled states, over all its element's atoms, and its marks are the means around their 10% and 90% points. Its count includes its share of the bonds, so a formally empty shell has one too.", "Energies are from the Fermi level, and states are counted down to −12 eV, or −17 for V 3d and Al 3p. A shell may have gaps between its marks, so its centre is a mean and needn't be a level. Weight in a distant band can pull a mark far out, and the centre too.", "Densities of states are of both spins, and are converged to about 5%, except beside narrow peaks and in dips. Those at the Fermi level are averaged over about 0.1 eV, so beside a steep edge they take in its tail.", "The rest of the states lies in shells that aren't named, such as most elements' outer s, or in no orbital, as between the atoms. Most metals' empty p shells aren't projected on, so their neighbours' counts and shares take in part of that weight.", "The remaining notes are on the crystal's structure and ground state.", "r²SCAN puts the magnetic metals Cr, Fe and Co too low in energy beside many of their compounds, so one that has been made can seem unstable, most of all where that element is among its competing phases.", "r²SCAN can give a metal moments that are too large, or that the real one lacks, and can choose the wrong order."], "caution": "The crystal's structure or ground state is in some doubt; see the notes after the results.", "values": {"filled_shells": {"V 3d": {"electrons_per_atom": 3.9, "centre_eV": -2.42, "lower_mark_eV": -4.4, "upper_mark_eV": -0.4}, "Co 3d": {"electrons_per_atom": 8.0, "centre_eV": -2.12, "lower_mark_eV": -4.1, "upper_mark_eV": -0.9}, "Al 3p": {"electrons_per_atom": 2.4, "centre_eV": -4.24, "lower_mark_eV": -8.1, "upper_mark_eV": -1.4}}, "states_at_the_fermi_level_per_eV_per_atom": 0.46, "mean_states_per_eV_per_atom_in_ranges_from_the_fermi_level": {"−1.5 to 0 eV": 1.1, "−0.3 to 0 eV": 0.41, "0 to 0.3 eV": 0.36, "0 to 1.5 eV": 0.63}, "shares_at_the_fermi_level_percent": {"Co 3d": 50, "V 3d": 28, "Al 3p": 12, "the rest": 10}, "states_at_the_fermi_level_per_eV_per_atom_of_its_element": {"V 3d": 1.29, "Co 3d": 0.47, "Al 3p": 0.14}}, "structure": {"cell": {"a": 2.834, "c": 14.414}, "sites": [["V", "1a", 0, 0, 0], ["Co", "1d", 0.5, 0.5, 0.5], ["Co", "2h", 0.5, 0.5, 0.0985], ["Co", "2h", 0.5, 0.5, 0.3021], ["Al", "2g", 0, 0, 0.2036], ["Al", "2g", 0, 0, 0.4011]], "relaxed_in": "r²SCAN", "starting_structure": "a calculated one from the Alexandria database"}, "ground_state": {"method": "r²SCAN", "program": "our DFT code", "energy_above_hull_meV_per_atom": 39, "magnetic_order": "antiferromagnetic", "kind_of_order_is_decided_in_this_method": false}, "notes_on_the_results": {"notes": ["Within 1.5 eV of the Fermi level the density of states, per eV and atom and averaged over about 0.1 eV, is highest (2.13) at −1.35 eV. It stays above half of that from −1.98 to −0.78 eV, which reaches beyond those 1.5 eV. Within 1.5 eV of the Fermi level it is lowest (0.33) at +0.30 eV.", "The remaining notes are on the crystal's structure and ground state.", "The magnetic order is undecided, since the lowest states are too close to rank with confidence.", "In its magnetic order, a distortion strains the crystal by up to 1.0%, which is averaged out in the structure that is given."]}, "run_times": {"this_property": ["Our DFT code, r²SCAN single point with density of states (20 atoms, 588 k-points, 3,312-point k-mesh for the density of states, spin-polarised): 6.0 min on 16 vCPUs (AMD EPYC)."]}}